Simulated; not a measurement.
{"formula": "Ba4Bi2S", "space_group": "C2/m", "property": "Bader charges", "method": {"name": "r²SCAN+rVV10, with Bader's analysis of the density", "program": "our DFT code", "known_error": "In our tests on over 100 crystals, our DFT code's and VASP's mean charges of an element differed by 0.01 e in the median, and by about 0.3 e at most, in perchlorates, where our DFT code's match a calculation with all the electrons."}, "notes": ["A Bader charge is not an oxidation state: in a salt it's usually smaller, and in an alloy it also counts how the atoms share the space.", "Our own script averages the atoms' charges, and gives any maximum of the density on a bond between two like atoms of a non-metal or metalloid to those atoms.", "The values leave out spin–orbit coupling.", "The remaining notes are on the crystal's structure and ground state.", "The ground state's two gaps alone don't show whether spin–orbit coupling has inverted the bands.", "Without spin–orbit coupling, the gap in r²SCAN+rVV10 of a compound of Pb, Bi or Po can be far wider than the real one, as it is in PbTe and Bi₂Te₃.", "With spin–orbit coupling a gap in r²SCAN+rVV10 is usually too narrow, unless the bands are inverted, so it needn't be nearer the real one than the gap without."], "structure": {"cell": {"a": 13.79, "b": 4.846, "c": 9.322, "beta": 114.98}, "sites": [["Ba", "4i", 0.0767, 0, 0.3762], ["Ba", "4i", 0.3384, 0, 0.9333], ["Bi", "4i", 0.3429, 0, 0.3142], ["S", "2a", 0, 0, 0]], "relaxed_in": "r²SCAN+rVV10", "starting_structure": "a calculated one from the Alexandria database"}, "values": {"mean_charges_e": {"Ba": 1.26, "Bi": -1.77, "S": -1.5}, "mean_basin_volumes_Å3": {"Ba": 31.9, "Bi": 59.1, "S": 36.4}}, "ground_state": {"method": "r²SCAN+rVV10", "program": "our DFT code", "energy_above_hull_meV_per_atom": 93, "magnetic_order": "none"}, "run_times": {"this_property": ["Our DFT code, r²SCAN+rVV10 single point with Bader charges (7 atoms, 144 k-points): 29 s on 4 vCPUs (Intel Xeon)."]}}